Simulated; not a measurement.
{"material": "amorphous Zr₈₆Ba₁₄ oxide", "nominal_atomic_percent": {"Ba": 4.9, "O": 65.03, "Zr": 30.07}, "how_its_cells_were_made": "The learned potential PET-MAD-S 1.6 cooled 6 melts of about 100 atoms (starting temperature 3800 to 4300 K) at 84 to 250 K/ps, with its pressure corrected to DFT's, to 45% of their starting temperature, and then to 300 K in a few ps. VASP, in r²SCAN+rVV10 without spin, then relaxed each glass's atoms and volume at 0 K. Springs kept the hot anions from pairing. So fast a quench leaves more disorder than a real glass has, and the composition may really crystallise or unmix.", "cell": "Number 3 of 6. One cell's values scatter about the glass's.", "atoms_in_the_cell": {"Ba": 5, "O": 65, "Zr": 30}, "structure": {"method": "A learned potential's quench, last relaxed in r²SCAN+rVV10 by our DFT code.", "cubic_cell_side_angstrom": 11.123, "positions_angstrom": {"Ba": [[8.12, 8.75, 5.7], [6.31, 9.23, 1.38], [3.26, 8.38, 9.54], [4.17, 8.96, 6.01], [9.18, 2.06, 2.58]], "O": [[4.13, 5.93, 9.87], [0.51, 3.53, 1.84], [10.75, 11.02, 3.54], [3.64, 7.46, 1.29], [3.28, 3.84, 7.51], [9.72, 2.76, 5.53], [10.18, 6.09, 10.75], [10.37, 7.16, 8.39], [3.37, 6.6, 5.12], [2.45, 9.98, 0.37], [3.11, 2.06, 3.19], [7.66, 1.56, 0.34], [2.59, 9.86, 3.36], [2.12, 6.65, 8.1], [6.63, 5.01, 7.19], [0.55, 5.81, 5.54], [4.01, 4.03, 4.98], [7.45, 4.01, 1.75], [5.36, 10.32, 4.25], [1.48, 3.47, 5.09], [4.59, 3.24, 1.14], [8.89, 8.01, 3.32], [0.42, 8.54, 3.16], [6.31, 10.53, 7.08], [9.56, 5.05, 6.97], [8.71, 9.06, 10.26], [10.35, 1.01, 0.43], [11.0, 9.49, 0.74], [7.18, 2.79, 9.26], [10.71, 10.92, 6.34], [5.57, 10.8, 9.65], [2.33, 0.31, 5.63], [4.62, 0.14, 1.35], [2.27, 4.6, 0.04], [4.78, 2.14, 9.83], [10.67, 8.26, 5.44], [7.3, 2.18, 6.59], [1.08, 6.18, 2.87], [9.64, 2.8, 8.12], [0.61, 9.43, 9.25], [5.4, 5.52, 2.56], [5.91, 8.14, 10.04], [8.05, 5.87, 9.53], [5.68, 1.72, 3.71], [6.15, 5.07, 10.88], [8.16, 10.65, 2.25], [8.26, 0.24, 5.23], [0.59, 4.51, 8.51], [6.24, 7.05, 4.77], [1.64, 9.14, 6.69], [1.12, 7.29, 0.25], [8.84, 5.57, 4.6], [9.37, 3.71, 10.68], [7.37, 6.92, 1.47], [2.14, 1.47, 0.13], [4.82, 6.86, 7.42], [9.75, 5.71, 2.1], [3.11, 4.64, 2.53], [6.56, 4.35, 4.55], [10.92, 0.71, 9.04], [8.16, 0.41, 8.56], [1.25, 2.05, 7.22], [4.79, 1.53, 6.64], [7.28, 7.92, 7.89], [2.7, 11.09, 9.01]], "Zr": [[0.6, 7.36, 6.99], [7.28, 6.05, 3.32], [6.1, 1.36, 8.32], [2.96, 2.33, 6.08], [4.24, 5.58, 0.83], [3.9, 0.5, 10.58], [2.26, 5.22, 4.32], [6.34, 0.67, 5.35], [9.23, 1.13, 6.81], [6.34, 2.99, 0.0], [6.16, 6.4, 8.95], [1.18, 11.08, 7.65], [0.4, 5.43, 1.07], [9.73, 4.91, 8.98], [5.15, 5.67, 5.85], [7.14, 9.48, 9.02], [10.44, 6.75, 3.9], [0.7, 11.09, 10.73], [2.58, 4.92, 8.96], [3.99, 0.24, 3.18], [9.77, 9.69, 2.39], [8.03, 4.12, 6.04], [8.23, 5.46, 0.48], [1.93, 8.55, 1.67], [0.84, 9.99, 4.73], [0.1, 3.71, 6.59], [2.32, 2.95, 1.47], [10.5, 8.14, 10.19], [9.15, 1.76, 10.03], [5.01, 3.58, 3.21]]}}, "density": {"method": "The volume that VASP's r²SCAN+rVV10 gave after the learned potential's quench.", "known_error": "It was 4% from the measured density (root mean square) in 45 oxide glasses and dense films.", "g_per_cm3": 5.38}, "thermal_conductivity": {"method": "Calculated by the harmonic theory of Allen and Feldman, in r²SCAN+rVV10 without spin, by our plane-wave PAW DFT code. That relaxed the cell's atoms again at its volume, to 0.003 eV/Å, and found its force constants by perturbation theory, at 500 eV and Γ. They were interpolated to 4×4×4 wavevectors, with the long-ranged forces of the Born charges. A mode's diffusivity sums its couplings to the others by the heat flux, and we gave that sum's delta function a Gaussian's standard deviation of 1.1 meV, which is four spacings of the lower half of the modes. The modes have Bose–Einstein statistics, and the structure is frozen at every temperature. Anharmonicity, the long free paths of sound waves, any electrons' heat and a film's interfaces are left out.", "known_error": "It usually reads low, and it failed its check on films. For about 55 bulk oxide glasses at room temperature, it gave a median 0.8 of the measured value, and 0.65 to 1.1 for eight in ten. About a quarter of those were measured as diffusivities, which we multiplied by our own heat capacities. For 19 oxide and nitride films the median was 0.8 too, but that range was 0.5 to 1.6, and it predicted the changes between one laboratory's films no better than assuming none. In–Zn and In–Ga–Zn oxides read 0.45 to 0.75, and no oxide of Hf or Zr could be checked. Other temperatures are nearly unchecked, and the cold values can be much lower still, as Si₃N₄'s was at 100 K.", "at_300_k_w_per_m_k": 0.878, "along_x_y_and_z_at_300_k_w_per_m_k": [0.914, 0.808, 0.913], "by_temperature_w_per_m_k": {"100 K": 0.436, "150 K": 0.609, "200 K": 0.733, "250 K": 0.819, "300 K": 0.878, "400 K": 0.951, "500 K": 0.991, "600 K": 1.01}}, "dielectric_response": {"method": "Perturbation theory in r²SCAN+rVV10 by our DFT code, on a shifted 2×2×2 mesh, with the ions' part from the harmonic modes at Γ. One soft mode can dominate that part in a cell.", "known_error": "These weren't themselves checked against measurements. In 356 oxide cells both constants were a median 2% above those of a method in VASP, whose static constant erred by about 25% against measured oxides. That one was 1.6 to 1.8 times too high for five of nine films with much La or Zr, and only 0.4 to 0.6 of the four highest measured constants, those of Nb₂O₅, SrTa₂O₆, LaLuO₃ and a bismuth borate.", "electronic_dielectric_constant": 4.37, "static_dielectric_constant": 21.3, "mean_born_charges_e": {"Ba": 2.89, "O": -2.51, "Zr": 4.97}}, "notes_on_the_results": {"remarks": ["1 of the 6 melts showed Bragg peaks at first, and ended amorphous only when cooled again, faster."]}, "run_times": ["r²SCAN+rVV10 relaxation, perturbation theory with a field and Allen–Feldman sums in our DFT code (100 atoms): 461 s on 16 vCPUs (AMD EPYC)."]}